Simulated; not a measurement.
{"formula": "HfSe2", "space_group": "P-3m1", "property": "lattice thermal conductivity", "of": {"temperature_K": 300}, "method": {"name": "the phonons' Boltzmann equation with three-phonon, four-phonon and isotope scattering, and wave-like tunnelling between branches, on forces from r²SCAN+rVV10", "program": "The DFT code, phono3py 4.13 and FourPhonon 1.3, with our own scripts for the force constants", "known_error": "In our test of r²SCAN+rVV10 near 300 K on 14 crystals of layers or chains, and none of molecules, it was typically a factor of 1.4 from the measured value, and mostly too high."}, "notes": ["The conductivity is a mean over directions, for the perfect lattice as it is at 0 K, whether or not that survives to this temperature.", "The force constants were fitted to the forces in 96 randomly displaced supercells, with Born charges found by perturbation theory with r²SCAN.", "Across weak bonds the value is the least sure: in three layered crystals, other random supercells moved it by 11 to 24%, and the ratio of the best direction to the worst by up to 37%.", "The strongest bonds set the cubic forces' share, which says little of a loosely held atom.", "The carriers' medians are weighted by the heat that each mode carries, and that of the free path needn't be the product of the other two. These medians follow whichever modes still carry the heat, so more scattering can raise them.", "The carriers' speed along a direction is only its part that way, and the figures that name no direction are of the mean.", "Branches are counted from the lowest at each wavevector.", "The phonons' mesh has 5,733 wavevectors, and a listed mode's share of the heat is that of all its equivalent wavevectors together. The modes nearest Γ also stand for the longer waves that the mesh misses, so their shares, and those of the lowest frequencies, depend on the mesh.", "Tunnelling between branches is in the conductivity, and is left out of the shares of the heat and of the medians. Tunnelling isn't calculated again for any figure in grains, with one isotope or without four-phonon scattering.", "The grains' walls are taken to scatter every phonon.", "Wavevectors q are in the reciprocal axes of the conventional cell.", "The values leave out spin–orbit coupling.", "The remaining notes are on the crystal's structure and ground state.", "With spin–orbit coupling a gap in r²SCAN+rVV10 is usually too narrow, so it needn't be nearer the real one than the gap without."], "caution": "The crystal's structure or ground state is in some doubt; see the notes after the results.", "values": {"conductivity_W_per_m_K": 8.4, "conductivity_by_axis_W_per_m_K": {"a": 12, "b": 12, "c": 2.2}, "isotopically_pure_conductivity_W_per_m_K": 8.4, "conductivity_in_100_nm_grains_W_per_m_K": 4.4, "lattice_thermal_diffusivity_mm2_per_s": 5.3, "isochoric_heat_capacity_MJ_per_m3_K": 1.57, "heat_carriers": {"median_free_path_nm": 70, "median_speed_km_per_s": 2.5, "median_lifetime_ps": 23, "percent_of_heat_capacity_that_carries_half_the_heat": 1.7}, "heat_carriers_along_the_best_direction": {"median_speed_km_per_s": 2.0, "median_lifetime_ps": 21, "percent_of_heat_capacity_that_carries_half_the_heat": 0.99}, "heat_carriers_along_the_worst_direction": {"median_speed_km_per_s": 1.3, "median_lifetime_ps": 84, "percent_of_heat_capacity_that_carries_half_the_heat": 0.18}, "frequency_below_which_heat_is_carried_cm-1": {"50%": 38, "90%": 99}, "percent_of_heat_by_frequency_cm-1": {"0 to 20": 14, "20 to 40": 39, "40 to 60": 13, "60 to 80": 14, "80 to 100": 11, "100 to 120": 3, "120 to 140": 1, "140 to 160": 1, "over 160": 4}, "percent_of_heat_by_branch": {"1": 18, "2": 25, "3": 51, "4": 2, "5": 1, "6": 0, "7 to 9": 4}, "modes_that_carry_the_most_heat": [{"branch": 3, "at": "q = (1/21, 0, 0)", "equivalent_wavevectors": 6, "frequency_cm-1": 20, "speed_km_per_s": 4.1, "lifetime_ps": 230, "percent_of_heat": 5.3}, {"branch": 3, "at": "q = (1/21, 0, 1/13)", "equivalent_wavevectors": 6, "frequency_cm-1": 20, "speed_km_per_s": 3.9, "lifetime_ps": 280, "percent_of_heat": 5.0}, {"branch": 3, "at": "q = (0, 1/21, 1/13)", "equivalent_wavevectors": 6, "frequency_cm-1": 21, "speed_km_per_s": 3.9, "lifetime_ps": 140, "percent_of_heat": 2.6}, {"branch": 2, "at": "q = (1/21, 0, 0)", "equivalent_wavevectors": 6, "frequency_cm-1": 13, "speed_km_per_s": 2.5, "lifetime_ps": 270, "percent_of_heat": 2.5}, {"branch": 2, "at": "q = (0, 1/21, 1/13)", "equivalent_wavevectors": 6, "frequency_cm-1": 13, "speed_km_per_s": 2.4, "lifetime_ps": 320, "percent_of_heat": 2.1}, {"branch": 3, "at": "q = (1/21, 0, 2/13)", "equivalent_wavevectors": 6, "frequency_cm-1": 22, "speed_km_per_s": 3.1, "lifetime_ps": 160, "percent_of_heat": 1.4}, {"branch": 3, "at": "q = (1/21, 1/21, 1/13)", "equivalent_wavevectors": 12, "frequency_cm-1": 35, "speed_km_per_s": 3.8, "lifetime_ps": 48, "percent_of_heat": 1.3}, {"branch": 3, "at": "q = (0, 0, 1/13)", "equivalent_wavevectors": 2, "frequency_cm-1": 9, "speed_km_per_s": 2.2, "lifetime_ps": 500, "percent_of_heat": 1.0}], "heat_capacity_weighted_anharmonic_linewidth_percent_of_frequency": 2.8, "cubic_forces_at_classical_thermal_displacements_percent_of_harmonic": 17, "four_phonon_percent_of_heat_carrying_phonons_scattering": 6, "tunnelling_percent_of_conductivity": 1}, "structure": {"cell": {"a": 3.752, "c": 6.207}, "sites": [["Hf", "1a", 0, 0, 0], ["Se", "2d", "1/3", "2/3", 0.2511]], "relaxed_in": "r²SCAN+rVV10", "starting_structure": "a calculated one from the Materials Project"}, "ground_state": {"method": "r²SCAN+rVV10", "program": "dft", "energy_above_hull_meV_per_atom": 0, "magnetic_order": "none"}, "notes_on_the_results": {"notes": ["The conductivity would be 7% higher without four-phonon scattering, and 7% lower in the relaxation-time approximation.", "Our own correction for the longest sound waves, which phono3py's mesh samples poorly, gives 9% of the conductivity.", "A separate calculation of its harmonic spectrum, by frozen waves, found no imaginary mode at its own wavevectors.", "The remaining notes are on the crystal's structure and ground state.", "At its size, the gap in r²SCAN+rVV10 is typically 20 to 40% too narrow, by our tests, and can be under half the real one."]}, "run_times": {"this_property": ["Drawing of randomly displaced supercells: 1 s on 4 vCPUs (AMD EPYC).", "r²SCAN+rVV10 single point, 52 runs: from 20 s (30 atoms, 2×2×2 k-mesh) to 96 s (30 atoms, 3×3×3 k-mesh) on 16 vCPUs, summing to 36 min.", "r²SCAN+rVV10 single point, 48 runs: from 28 s (18 atoms, 18 k-points) to 1.9 min (24 atoms, 12 k-points) on 4 vCPUs, summing to 43 min.", "r²SCAN DFPT permittivity and Born charges with their ground state (3 atoms, 243 k-points, 864-point k-mesh for the field's response in a reduced basis): 4.0 min on 4 vCPUs (Intel Xeon).", "phono3py and FourPhonon, phonon Boltzmann transport with three-phonon scattering and randomly sampled four-phonon processes, after a fit of force constants to given forces (3 atoms, 5,733 three-phonon q-points): 5.0 min on 16 vCPUs (AMD EPYC).", "Together these used 14 vCPU-hours."]}}